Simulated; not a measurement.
{"step": "Al(Me-amd)I2* → Al(Me-amd)I* + I*", "abbreviations": {"Me-amd": "N,N'-dimethylacetamidinate, C4H9N2"}, "face": "η₂-CuAl(001)", "about": "Part of a network of reactions for the thermal atomic layer deposition of CuAl on itself. The slab was cut from the crystal at rev-vdW-DF2's lattice (a = 12.064, b = 4.085, c = 6.914 Å), and is 11.3 Å thick, with its lowest 70% of atoms held and Al and Cu outermost. That cell is monoclinic, with β = 124.9°. In rev-vdW-DF2 it had the lowest surface energy of 43 endings of 6 low-index faces that aren't polar, each in its smallest cell, at chemical potentials midway between those of the film's equilibria with its two neighbouring solids. In rev-vdW-DF2's tests of this slab with Cl, CO and an adatom, a finer k-mesh than the energies' moved an energy of adsorption by up to 0.02 eV (1.6%), a wider cell (where the site was the same) by 0.01 eV (1.1%), and more held layers by 0.05 eV (3.6%), where the percentages are of those energies' mean size. The film is taken to be this form of the crystal, though it may grow in another, or be amorphous.", "method": "Plane-wave PAW DFT in our DFT code. rev-vdW-DF2 made the structures and vibrations, from starts that learned potentials proposed, and r²SCAN+rVV10, optB88-vdW and RPBE are single points on those structures. optB88-vdW is close kin to rev-vdW-DF2, so their agreement shows little, and RPBE has no dispersion, so it binds large fragments too weakly. A star marks what is adsorbed. Each fragment is alone in its cell on a clean face, where a film that grows is crowded and rough. Energies are electronic, with no zero-point energy unless they say so. The slab is Al60Cu55, with its lowest 80 atoms held, in a cell of 1.23 nm² by 30 Å, with a dipole correction. Its k-mesh is 2×2 shifted for structures and 3×3 shifted for energies, which are extrapolated from a Gaussian smearing of 0.2 eV. Each energy had a search for lower electronic states. rev-vdW-DF2's also tested for a magnet, and the other methods have spin only where it found one. Wavenumbers are with the slab held still, so by the reduced mass the stretch of a bond to one of its atoms is too low, by up to about half where that atom is much the lighter. Reactants and products are each at their lowest found, and apart, from runs that aren't among those timed here. Free molecules and solids were relaxed in rev-vdW-DF2 too, in cells and meshes of their own, and each method has one cutoff for them and the slab. Atoms count as bonded within 1.22 times the sum of their covalent radii plus 0.1 Å, and hollows of different stacking aren't told apart.", "search": "The learned potential PET-MAD began 18 scans and 40 guesses with the bonds half made, and refined the lowest, which it also tried at 24 other places. Another learned potential climbed from 32 copies of the lowest tops. DFT tried 2 of the lowest paths, and a lower one may exist. Moves between sites and conformers are taken to be faster than the step. One calculator jumped between all these structures, which is the likely cause of any warning on its trajectory's energy.", "known_errors": ["Against 15 barriers of small molecules on Ru, Rh, Ir and NiAl, derived from measurements (three are those of functionals that match molecular beams, one of them RPBE), the mean absolute error was 0.41 eV (46% of the mean size) in rev-vdW-DF2, 0.50 (55%) in r²SCAN+rVV10, 0.35 (39%) in optB88-vdW and 0.16 (18%) in RPBE. On average rev-vdW-DF2 put the 7 from the gas 0.56 eV (77%) too low, the 5 splittings on the surface 0.29 eV (31%) too low and the 3 recombinations 0.28 eV (22%) too high. In rev-vdW-DF2, 29 differences between them of over 0.2 eV (0.87 on average) were 58% off, and 86% had the right sign. So rev-vdW-DF2 missed our pass mark (0.2 eV and 25%, with differences under 50% off and 85% right in sign). RPBE met it. Trends between faces are barely tested. No measured case had a halogen, a precursor or a large ligand, or was on Mo or a silicide.", "In all 26 whole reactions that were checked against tabulated enthalpies (of metal halides, carbonyls and RuO₄), all four methods put the way from the gaseous precursor to the film too far uphill, by a mean 1.6 to 1.9 eV a molecule (47% to 57% of the mean size). Their spread doesn't show this error, and how it's shared among the steps is unknown.", "A random 162 steps were searched again on PET-MAD alone, about three times as hard and from another seed. In rev-vdW-DF2 its top was over 0.1 eV lower (about 14% of a typical barrier) in 24, and that much higher in 11. Only 10 of the lower ones were converged saddles that lead to the products, and those were at most 0.5 eV lower.", "As a test of the program alone, VASP made r²SCAN+rVV10 single points on the same structures for 1099 steps of smaller fragments without spin. Its barriers differed from our DFT code's by a mean 0.004 eV (0.6% of their mean size), and by at most 0.03."], "outcome": "The top is a saddle that was converged on DFT's forces, with a negative curvature along its mode. DFT relaxations from its two sides gave the structures before and after it. Those could stop at 0.05 eV/Å, so either may be a shelf and no true minimum.", "top_above_the_reactants_eV": {"rev-vdW-DF2": 0.14, "r²SCAN+rVV10": 0.14, "optB88-vdW": 0.12, "RPBE": 0.08, "range": "0.06 eV, 50% of their mean size (0.02 eV without RPBE)"}, "top_above_the_free_molecule_eV": {"rev-vdW-DF2": -2.6, "r²SCAN+rVV10": -2.61, "optB88-vdW": -2.81, "RPBE": -0.59, "range": "2.22 eV, 103% of their mean size (0.21 eV without RPBE)", "signs": "agree"}, "reaction_energy_eV": {"rev-vdW-DF2": -0.21, "r²SCAN+rVV10": -0.24, "optB88-vdW": -0.23, "RPBE": -0.44, "range": "0.23 eV, 82% of their mean size (0.03 eV without RPBE)", "signs": "agree"}, "rates": {"about": "By transition-state theory, at kT/h over the highest in free energy of the top and the two sides, with no tunnelling, diffusion or count of equivalent paths. Where two fragments meet, a constant is per site, and is to be multiplied by both coverages. The adsorbate's atoms vibrate harmonically on a rigid slab, with imaginary modes and those under 50 cm⁻¹ raised to that, which understates the entropy of what is loosely bound.", "°C": [200, 300, 400], "forward": {"rev-vdW-DF2_zero_point_change_to_the_top_eV": 0.0, "rev-vdW-DF2_prefactor_over_the_top_at_300_°C_per_s": "1.8e+12", "log10_rate_constant_per_s": {"rev-vdW-DF2": [10.8, 11.0, 11.2], "r²SCAN+rVV10": [10.8, 11.0, 11.2], "optB88-vdW": [11.0, 11.2, 11.4], "RPBE": [11.5, 11.6, 11.7], "range": [0.7, 0.6, 0.5], "range_without_RPBE": [0.2, 0.2, 0.2]}}, "backward": {"rev-vdW-DF2_zero_point_change_to_the_top_eV": -0.01, "rev-vdW-DF2_prefactor_over_the_top_at_300_°C_per_s": "1.2e+12", "log10_rate_constant_per_s": {"rev-vdW-DF2": [8.4, 9.0, 9.5], "r²SCAN+rVV10": [8.0, 8.7, 9.2], "optB88-vdW": [8.4, 9.0, 9.5], "RPBE": [6.7, 7.6, 8.3], "range": [1.7, 1.4, 1.2], "range_without_RPBE": [0.4, 0.3, 0.3]}}, "from_the_gas": {"about": "Of an ideal gas that is trapped at every collision, and then either leaves or takes this step, on 15 sites a nm².", "collisions_per_site_and_s_at_10_Pa": [4200.0, 3800.0, 3500.0], "log10_chance_per_collision": {"rev-vdW-DF2": [0.0, 0.0, 0.0], "r²SCAN+rVV10": [0.0, 0.0, 0.0], "optB88-vdW": [0.0, 0.0, 0.0], "RPBE": [-3.6, -4.6, -5.3], "range": [3.6, 4.6, 5.3], "range_without_RPBE": [0.0, 0.0, 0.0]}}}, "in_rev-vdW-DF2": {"apart": {"Al(Me-amd)I2*": "Al to 2 Al and 1 Cu; N to 1 Al (×2); C to 1 Al; I to 1 Al (×2)", "Al(Me-amd)I*": "Al to 2 Al and 1 Cu; N to 1 Al (×2); C to 1 Al", "I*": "I to 2 Al"}, "along_the_path": {"before": {"eV_against_the_top_on_the_structures_mesh": -0.06, "parting_Al1–I17_Å": 2.87, "bonded": "Al to 2 Al and 1 Cu; N to 1 Al (×2); C to 1 Al; I to 1 Al (×2)"}, "top": {"eV_against_the_top_on_the_structures_mesh": 0.0, "parting_Al1–I17_Å": 3.64, "bonded": "Al to 2 Al and 1 Cu; N to 1 Al (×2); C to 1 Al; I to 1 Al (×2)"}, "after": {"eV_against_the_top_on_the_structures_mesh": -0.32, "parting_Al1–I17_Å": 4.84, "bonded": "Al to 2 Al and 1 Cu; N to 1 Al (×2); C to 1 Al; I to 2 Al"}}, "at_the_top": {"bonds_to_the_slab_Å": {"Al1–Cu(s)": [2.35], "Al1–Al(s)": [2.81, 2.9], "N6–Al(s)": [2.04], "C7–Al(s)": [2.1], "N12–Al(s)": [2.0], "I17–Al(s)": [2.63], "I18–Al(s)": [3.25]}, "own_bonds_Å": {"Al1–N6": 1.97, "C2–N6": 1.48, "Al1–C7": 2.54, "N6–C7": 1.55, "C7–C8": 1.52, "Al1–N12": 1.96, "C7–N12": 1.54, "N12–C13": 1.48, "Al1–I18": 2.63}, "bader_charge_e": -1.69, "bader_charges_e": {"Al1": 2.06, "C2": 0.3, "N6": -1.46, "C7": -0.07, "C8": 0.02, "N12": -1.49, "C13": 0.31, "I17": -0.72, "I18": -0.7}, "work_function_eV": {"clean": 4.09, "with_it": 4.14}, "d_band_centre_of_the_bonded_atoms_when_clean_eV": -3.45, "largest_move_of_a_slab_atom_Å": 0.43, "wavenumbers_cm-1": "17i 20 26 55 82 111 115 118 136 157 204 221 250 254 286 315 329 359 365 376 407 428 521 543 634 695 740 998 1026 1049 1063 1070 1098 1103 1135 1168 1352 1395 1399 1420 1422 1440 1441 1457 1461 2900 2906 2911 2978 2981 2994 3003 3004 3016", "structure_Å": "Al1 0.00 0.00 1.97; C2 -2.94 -0.33 2.92; H3 -2.68 -0.54 3.97; H4 -3.87 -0.87 2.67; H5 -3.15 0.75 2.84; N6 -1.86 -0.66 1.98; C7 -1.38 -2.13 1.95; C8 -1.80 -2.88 3.21; H9 -1.40 -3.90 3.19; H10 -2.89 -2.96 3.24; H11 -1.46 -2.40 4.14; N12 0.15 -1.95 1.88; C13 0.97 -2.80 2.78; H14 2.02 -2.54 2.63; H15 0.73 -2.64 3.84; H16 0.84 -3.87 2.54; I17 -0.93 3.43 2.77; I18 2.10 0.79 3.34; Al(s) 0.99 -1.81 0.07; Al(s) -2.26 0.15 0.15; Cu(s) 0.16 0.58 -0.30; Al(s) -2.06 -3.20 0.27; Al(s) -0.84 2.77 0.22; Al(s) 2.55 0.68 0.13"}}, "notes": ["No barrier was sought between the gas and its adsorbed state."], "run_times": ["a search for a fragment's poses with the learned potential PET-MAD (133 atoms): 1,596 s on 16 vCPUs (Intel Xeon).", "a search for a step's saddles with the learned potential PET-MAD (133 atoms): 1,090 s on 16 vCPUs (AMD EPYC).", "rev-vdW-DF2 search for a saddle and its ends in our DFT code, with the learned potential PET-MAD choosing the steps (133 atoms): 955 s on 16 vCPUs (Intel Xeon).", "rev-vdW-DF2 relaxation of a slab in our DFT code (115 atoms): 109 s on 16 vCPUs (Intel Xeon).", "rev-vdW-DF2 single point on a slab in our DFT code, with a search for lower electronic states, 3 runs (115 to 133 atoms): 36 to 521 s each on 16 vCPUs (AMD EPYC).", "r²SCAN+rVV10 single point on a slab in our DFT code, with a search for lower electronic states, 2 runs (115 to 133 atoms): 228 to 246 s each on 16 vCPUs (AMD EPYC).", "optB88-vdW single point on a slab in our DFT code, with a search for lower electronic states, 2 runs (115 to 133 atoms): 135 to 242 s each on 16 vCPUs (Intel Xeon).", "RPBE single point on a slab in our DFT code, with a search for lower electronic states, 2 runs (115 to 133 atoms): 85 to 136 s each on 16 vCPUs (AMD EPYC, Intel Xeon).", "searches for saddles and their ends with a learned potential, and not DFT (133 atoms): 26 s on one shared H100.", "rev-vdW-DF2 force constants of an adsorbate by finite differences in our DFT code, 3 runs (133 atoms): 1,640 to 1,767 s each on 16 vCPUs (Intel Xeon)."]}